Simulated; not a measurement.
{"formula": "Zn3V2O8", "space_group": "Cmce", "property": "barrier to an ion's migration", "of": {"ion": "Zn", "charge": 2, "mechanism": "vacancy", "path": "the easiest"}, "method": {"name": "HSE06 in a supercell, on paths from nudged elastic bands in the learned potential PET-MAD", "program": "The DFT code, with UPET 0.3.1 and ASE 3.30 for the paths", "known_error": "In our tests on 21 barriers of charged defects in insulators, nearly all of them vacancies, HSE06 missed the measured one by 0.16 eV on average and was too low in 17, where r²SCAN missed by 0.13 eV."}, "notes": ["The barrier is the least energy, above the lowest form of one isolated vacancy, at which the hops that were found join into an endless path. The energy to make the vacancy, its binding to other defects, and zero-point motion are left out.", "The supercell has 78 atoms and repeats every 8.2 Å, with the crystal's lattice held. The vacancy is made by removing Zn²⁺, against a uniform background charge, so no polaron goes with it. The lattice is r²SCAN's, and HSE06's own could give another barrier. The potential has no notion of charge, so its own energies may be those of another charge.", "The potential's own values and the size corrections come from structures that the learned potential PET-MAD relaxed and DFT didn't. The potential was trained on r²SCAN, and has no notion of charge.", "Each energy has its own size correction, for the strain between the defect and its periodic copies, which the potential finds in a cell of 312 atoms.", "HSE06 samples the supercell's whole zone with one special k-point.", "The limiting hop is that of DFT's path, and needn't be the one that sets the potential's own barrier.", "An element's sites are numbered in the order in which the structure lists them.", "The search follows a limited number of forms and hops, and can miss a lower path.", "Fixed settings of the search for hops, unless a run says otherwise: BFGS relaxes the defect's forms to 0.015 eV/Å or for 150 steps, whichever comes first. A band starts with 5 to 9 images between its ends, and has springs of 1 eV/Å² and the improved tangent. FIRE moves it to 0.3 eV/Å or for 25 steps, and then, with its top image climbing and looser limits for the others, to 0.04 eV/Å or for 80 steps. A band that passes a resting place is split there. A top image that hasn't settled is then moved on its own, by BFGS. A hop is given up if its ends relax to other places, if over 0.12 eV/Å is left on its top image, or if an atom jumps over 2.2 Å between images. In a larger cell BFGS relaxes each form and saddle to 0.01 eV/Å or for 110 steps, with a saddle kept from moving along its band. Any band still running 120 minutes into the search is stopped, and so is any relaxation at 180 minutes.", "Fixed settings of DFT's correction of a hop: it takes up to 10 quasi-Newton steps, which start from the potential's force constants and move no atom over 0.2 Å. They end once the next is predicted to change the energy by under 0.02 eV, or 0.06 after the last that is allowed, and that change is added. A saddle whose first forces reach 0.15 eV/Å (rms) is also tested by a step off it, if any step is left. HSE06 takes its own such steps after the semilocal functional's, from that one's geometry and force constants wherever it has settled the cell.", "The remaining notes are on the crystal's structure and ground state.", "In our tests on thirteen oxides of pentavalent V, the gap in r²SCAN was from 13% narrower than the measured one to 30% wider, and more often wider."], "structure": {"cell": {"a": 6.052, "b": 11.54, "c": 8.243}, "sites": [["Zn", "4a", 0, 0, 0], ["Zn", "8e", 0.25, 0.1361, 0.25], ["V", "8f", 0, 0.1223, 0.6202], ["O", "8f", 0, 0.0006, 0.7547], ["O", "8f", 0, 0.2501, 0.2277], ["O", "16g", 0.2284, 0.1183, 0.5011]], "relaxed_in": "r²SCAN", "starting_structure": "a calculated one from the Materials Project"}, "values": {"barrier_eV": 0.78, "path_crosses_the_crystal": "along a", "hops_calculated_in_DFT": [{"between": "Zn2 and Zn2", "length_Å": 3.03, "direction": "along a", "saddle_above_the_lowest_form_eV": 0.78}, {"between": "Zn1 and Zn2", "length_Å": 3.0, "direction": "along ⟨212⟩", "saddle_above_the_lowest_form_eV": 0.81}], "neighbours_of_the_moving_ion": {"at_the_limiting_saddle": "4 O at 1.81 to 2.05 Å and 1 V at 2.60 Å", "nearest_other_atom_there": "Zn at 3.07 Å", "nearest_O_there_had_they_not_moved": "1.56 to 1.97 Å", "nearest_O_when_it_is_on_its_lattice_site": "6 at 2.01 to 2.19 Å"}, "size_correction_in_the_barrier_eV": -0.06, "by_the_learned_potential_alone": {"barrier_eV": 0.78, "energies_along_the_limiting_hop_without_size_correction_eV": [0.15, 0.45, 0.8, 0.85, 0.77, 0.43, 0.15], "limiting_hop_bows_by_Å": 0.6}}, "ground_state": {"method": "r²SCAN", "program": "dft", "energy_above_hull_meV_per_atom": 0, "magnetic_order": "none"}, "notes_on_the_results": {"notes": ["As the potential relaxes it, without DFT, the vacancy is lowest at Zn1. It is 0.15 eV higher at Zn2.", "For comparison, r²SCAN by the DFT code puts the limiting saddle 0.85 eV above the same form of the vacancy, with the same correction for the cell's size, where HSE06 has 0.78.", "On the vacancy as r²SCAN had relaxed it, HSE06 found forces of 0.58 eV/Å (rms), and took 1 step, which moved atoms by up to 0.04 Å. On the saddle as r²SCAN had relaxed it, HSE06 found forces of 0.57 eV/Å (rms), and took 1 step, which moved atoms by up to 0.03 Å.", "HSE06's barrier was sought only for the easiest path. In the semilocal functional, the easiest path takes 0.84 eV, and joining hops into one network in all three directions takes 1.14 eV, by a calculation that rests partly on structures which only the potential relaxed.", "In the supercell the potential has 0.82 eV for the saddle that limits its own easiest path, and on the same structures, with no atom moved, a second potential, PET-OMat, has 0.88 eV."]}, "run_times": {"this_property": ["HSE06 single point, 9 runs: from 13 s (26 atoms, 18 k-points) to 52 s (77 atoms, 1 k-point, charged cell) on 16 vCPUs, summing to 5.7 min.", "r²SCAN single point, 7 runs: from 10 s (26 atoms, 18 k-points) to 21 s (77 atoms, 1 k-point, charged cell) on 4 vCPUs (AMD EPYC), summing to 1.9 min.", "The learned potential PET-MAD, relaxations and nudged elastic bands for a vacancy's hops (77 atoms, at least 4 paths, minima and saddles relaxed again with 311 atoms): 6.5 min on 16 vCPUs (Intel Xeon).", "The learned potential PET-MAD, finite-difference Hessian to precondition DFT's steps, 3 runs (77 atoms): 55 to 59 s each on 4 vCPUs (AMD EPYC), summing to 2.8 min.", "Together these used 3.6 vCPU-hours."]}}